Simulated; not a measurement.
{"formula": "Ti6IrSe2", "space_group": "P-62m", "property": "electric field gradients and quadrupole couplings", "method": {"name": "r²SCAN", "program": "dft", "known_error": "These runs use's own PAW data, which differ from the ground state's."}, "notes": ["The gradients are for atoms at rest. Vzz is the tensor's principal value of largest size. A coupling is the size of eQVzz/h, for the isotope's tabulated quadrupole moment Q (Stone, IAEA, INDC(NDS)-0833, 2021). A site's number counts its element's sites in the structure's order.", "Spin–orbit coupling is left out, which can move the gradients at and beside Ir. In our tests it moved some heavy elements' by next to nothing, and Bi's in Bi₂Se₃ by over half."], "caution": "Some of these results are doubtful; see the notes after them.", "structure": {"cell": {"a": 7.003, "c": 3.425}, "sites": [["Ti", "3f", 0.4152, 0, 0], ["Ti", "3g", 0.74, 0, 0.5], ["Ir", "1a", 0, 0, 0], ["Se", "2d", "1/3", "2/3", 0.5]], "relaxed_in": "r²SCAN", "starting_structure": "a guess, made by putting other elements into a known structure and scaling its cell"}, "values": {"sites": {"Ti1": {"Vzz_1e21_V_per_m2": -6.02, "asymmetry": 0.55, "isotope": "49Ti", "quadrupole_coupling_size_MHz": 36.0, "highest_NQR_line_MHz": 7.46}, "Ti2": {"Vzz_1e21_V_per_m2": 3.67, "asymmetry": 0.88, "isotope": "49Ti", "quadrupole_coupling_size_MHz": 21.9, "highest_NQR_line_MHz": 4.3}, "Ir": {"Vzz_1e21_V_per_m2": 36.8, "asymmetry": 0.0, "Vzz_axis": "along c", "isotope": "191Ir", "quadrupole_coupling_size_MHz": 726, "highest_NQR_line_MHz": 363}, "Se": {"Vzz_1e21_V_per_m2": -3.78, "asymmetry": 0.0}}}, "ground_state": {"method": "r²SCAN", "program": "dft", "energy_above_hull_meV_per_atom": 62, "magnetic_order": "none"}, "notes_on_the_results": {"notes": ["By Löwdin's projections in the DFT code, Ir's d orbitals hold 7.92 electrons, and dxy + dx²−y² − (dxz + dyz)/2 − dz² is +0.03, with z along the axis of Vzz. These counts move charge from anions to cations, so they compare only between sites with like neighbours, and to about 0.03 electron. A positive imbalance makes Vzz more positive, but uneven p orbitals, which aren't counted, often outweigh it.", "The gradient at Ir is less sure than the known error says.", "At Ti1, Ti2 and Se, a coarser mesh of k-points may change the gradient by up to a quarter, or by 0.04 × 10²¹ V/m² where it is small.", "Where the asymmetry is near 1, Vzz's sign and axis say little."]}, "run_times": {"this_property": ["r²SCAN single point with electric field gradients (9 atoms, 3,456 k-points): 1.8 min on 4 vCPUs (Intel Xeon).", "r²SCAN single point with electric field gradients on a coarser k-mesh as a check (9 atoms, 1,539 k-points): 89 s on 4 vCPUs (Intel Xeon).", "r²SCAN single point (9 atoms, 735 k-points): 32 s on 4 vCPUs (AMD EPYC).", "Together these used 15 vCPU-minutes."]}}